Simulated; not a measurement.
{"formula": "K2S5", "space_group": "P2_12_12_1", "property": "piezoelectric response", "method": {"name": "r²SCAN+rVV10, from the Berry phases and stresses of strained cells, the Born charges and the vibrations at Γ, at 0 K, with the response to a field in r²SCAN", "program": "dft", "known_error": "In our tests of r²SCAN on three crystals like wurtzite, d₃₃ was 2 to 20% from the measured one, and a soft crystal's coefficients, or those whose electrons' and atoms' parts largely cancel, can be much further off."}, "notes": ["The coefficients are the independent ones of one domain, in Voigt's notation, with x along a and y in the plane of a and b. e is for a held strain, and d for a free crystal. Both change sign in the inverted crystal.", "The remaining notes are on the crystal's structure and ground state.", "The gap in r²SCAN+rVV10 is typically 20 to 30% too narrow, by our tests."], "caution": "Some of these results are doubtful; see the notes after them.", "values": {"largest_longitudinal_e_C_per_m2": 0.01, "largest_longitudinal_d_pC_per_N": 0.4, "largest_shear_d_pC_per_N": 8.2, "size_of_hydrostatic_d_pC_per_N": 0.0, "largest_longitudinal_g_mV_m_per_N": 6.5, "largest_thickness_coupling_k2_percent": 0.0, "largest_shear_thickness_coupling_k2_percent": 0.3, "largest_clamped_film_e31f_C_per_m2": 0.07, "largest_harvesting_figure_GPa": 0.09, "e_C_per_m2": {"e14": 0.06, "e25": -0.07, "e36": -0.01}, "d_pC_per_N": {"d14": 7.4, "d25": -8.2, "d36": -1.3}, "elastic_constants_GPa": {"C11": 29.4, "C12": 11.5, "C13": 11.1, "C22": 39.0, "C23": 11.7, "C33": 27.9, "C44": 8.7, "C55": 8.7, "C66": 9.1}}, "structure": {"cell": {"a": 6.388, "b": 6.597, "c": 16.879}, "sites": [["K", "4a", 0.0832, 0.2466, 0.1611], ["K", "4a", 0.1148, 0.4155, 0.512], ["S", "4a", 0.0548, 0.7497, 0.159], ["S", "4a", 0.055, 0.6137, 0.801], ["S", "4a", 0.0744, 0.363, 0.8754], ["S", "4a", 0.087, 0.9175, 0.5216], ["S", "4a", 0.2462, 0.838, 0.8488]], "relaxed_in": "r²SCAN+rVV10", "starting_structure": "a calculated one from the Materials Project"}, "ground_state": {"method": "r²SCAN+rVV10", "program": "dft", "energy_above_hull_meV_per_atom": 0, "magnetic_order": "none"}, "notes_on_the_results": {"notes": ["The longitudinal e is largest in size along (x, y, z) = (0.58, 0.58, 0.58), at −0.01 C/m². Of that, −0.02 comes from the electrons with the atoms held, and +0.01 from the atoms' shifts.", "A plate's most nearly longitudinal thickness vibration has a coupling k² of under 0.1%, however the plate is cut. A shear thickness vibration's k² is up to 0.3%, with the normal along (x, y, z) = (0.00, 0.70, 0.71). Its motion is along (x, y, z) = (1.00, 0.00, 0.00), with an e of 0.04 C/m² in size and a stiffness at zero field of 8.9 GPa. The static permittivity along that normal is 6.7.", "In a film that its substrate holds in the plane, the transverse coefficient e₃₁,f, which is the charge on its faces for a stretch in the plane, is up to 0.07 C/m² in size, with the film's normal along b. With that normal, e₃₁,f is −0.07 C/m² for a stretch along (x, y, z) = (0.71, 0.00, 0.71), against +0.07 for one across that. Of the −0.07, −0.08 comes from the electrons with the atoms held, and +0.01 from the atoms' shifts. The harvesting figure e₃₁,f²/ε is up to 0.09 GPa, with the normal along b, where the film's relative permittivity is 6.7.", "In size, the largest longitudinal d is 0.4 pC/N, along (x, y, z) = (0.58, 0.58, 0.58). The largest voltage coefficient g of a plate with electrodes on its faces, which is d over the free crystal's permittivity, both along its normal, is 6.5 mV m/N, along (x, y, z) = (0.57, 0.57, 0.59). The largest shear coefficient of any cut is 8.2 pC/N in size, with the field along b, and the shear in the plane normal to the field. The crystal isn't polar, so an equal pressure on all sides gives no polarisation.", "No total e here reaches 0.1 C/m², and two programs' values can differ by 0.02 C/m², so e and the figures that follow from it are rough.", "The remaining notes are on the crystal's structure and ground state.", "Only estimates put some other structures of this formula higher, so one may still be lower. They rest partly on a stored DFT result in the DFT code's r²SCAN, shifted by a fit to the scale of the DFT code's r²SCAN+rVV10, and partly on a structure that a learned potential relaxed, and DFT didn't."]}, "run_times": {"this_property": ["r²SCAN+rVV10 finite-difference Γ-point phonons with their ground state (28 atoms, 24 k-points): 5.5 min on 16 vCPUs (AMD EPYC).", "r²SCAN DFPT permittivity and Born charges with their ground state (28 atoms, 24 k-points, further k-points of its own for the field's response): 4 s on one H100 GPU.", "r²SCAN+rVV10 single point with Berry-phase polarisation (28 atoms, 60 k-points): 3.8 min on 4 vCPUs (AMD EPYC 9R45).", "r²SCAN+rVV10 single point with Berry-phase polarisation, 6 runs (28 atoms, 60 k-points): 77 s to 3.5 min each on 16 vCPUs, summing to 13 min.", "Together these used 5.2 vCPU-hours and 4 s of an H100."]}}